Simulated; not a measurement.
{"formula": "V6CrAl2", "space_group": "P-3m1", "property": "orbital make-up of the electronic states", "method": {"name": "r²SCAN, with Löwdin's projections of the states", "program": "our DFT code", "known_error": "In our tests on 61 crystals, our DFT code and VASP agreed within 0.05 eV on a centre and 1 point on a share nine times in ten, but another choice of orbitals often changes a share by 10 to 60% of itself, and typically moves a centre by 0.1 eV, or by 0.3 for an early metal's d and 0.7 for a metal's p."}, "notes": ["Our DFT code projects the states on free atoms' orbitals, made orthogonal by Löwdin's method, and our own script averages over energy, so counts and shares are approximate.", "A shell's centre is the mean energy of the middle 80% of its filled states, over all its element's atoms, and its marks are the means around their 10% and 90% points. Its count includes its share of the bonds, so a formally empty shell has one too.", "Energies are from the Fermi level, and states are counted down to −17 eV. A shell may have gaps between its marks, so its centre is a mean and needn't be a level. Weight in a distant band can pull a mark far out, and the centre too.", "Densities of states are of both spins, and are converged to about 5%, except beside narrow peaks and in dips. Those at the Fermi level are averaged over about 0.1 eV, so beside a steep edge they take in its tail.", "The rest of the states lies in shells that aren't named, such as most elements' outer s, or in no orbital, as between the atoms. Most metals' empty p shells aren't projected on, so their neighbours' counts and shares take in part of that weight.", "The remaining notes are on the crystal's structure and ground state.", "r²SCAN puts the magnetic metals Cr, Fe and Co too low in energy beside many of their compounds, so one that has been made can seem unstable, most of all where that element is among its competing phases.", "r²SCAN can give a metal moments that are too large, or that the real one lacks, and can choose the wrong order."], "caution": "The crystal's structure or ground state is in some doubt; see the notes after the results.", "values": {"filled_shells": {"V 3d": {"electrons_per_atom": 4.0, "centre_eV": -1.47, "lower_mark_eV": -3.2, "upper_mark_eV": -0.3}, "Cr 3d": {"electrons_per_atom": 5.2, "centre_eV": -1.78, "lower_mark_eV": -3.0, "upper_mark_eV": -0.6}, "Al 3p": {"electrons_per_atom": 2.5, "centre_eV": -3.28, "lower_mark_eV": -6.6, "upper_mark_eV": -0.8}}, "states_at_the_fermi_level_per_eV_per_atom": 0.84, "mean_states_per_eV_per_atom_in_ranges_from_the_fermi_level": {"−1.5 to 0 eV": 1.33, "−0.3 to 0 eV": 0.97, "0 to 0.3 eV": 0.71, "0 to 1.5 eV": 0.71}, "shares_at_the_fermi_level_percent": {"V 3d": 73, "Cr 3d": 8, "Al 3p": 7, "the rest": 12}, "states_at_the_fermi_level_per_eV_per_atom_of_its_element": {"V 3d": 0.93, "Cr 3d": 0.62, "Al 3p": 0.25}}, "structure": {"cell": {"a": 4.262, "c": 7.785}, "sites": [["V", "2c", 0, 0, 0.3138], ["V", "2d", "1/3", "2/3", 0.1027], ["V", "2d", "1/3", "2/3", 0.7793], ["Cr", "1a", 0, 0, 0], ["Al", "2d", "1/3", "2/3", 0.4383]], "relaxed_in": "r²SCAN", "starting_structure": "a calculated one from the Alexandria database"}, "ground_state": {"method": "r²SCAN", "program": "our DFT code", "energy_above_hull_meV_per_atom": 159, "magnetic_order": "antiferromagnetic"}, "notes_on_the_results": {"notes": ["Within 1.5 eV of the Fermi level the density of states, per eV and atom and averaged over about 0.1 eV, is highest (1.66) at −1.05 eV. It stays above half of that from −2.48 to +0.03 eV, which reaches beyond those 1.5 eV. Within 1.5 eV of the Fermi level it is lowest (0.54) at +0.70 eV.", "The remaining notes are on the crystal's structure and ground state.", "In its magnetic order, a distortion strains the crystal by up to 2.0% and shifts atoms by up to 0.07 Å, which is averaged out in the structure that is given."]}, "run_times": {"this_property": ["Our DFT code, r²SCAN single point with density of states (18 atoms, 486 k-points, 2,560-point k-mesh for the density of states, spin-polarised): 2.5 min on 16 vCPUs (AMD EPYC)."]}}